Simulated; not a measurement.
{"formula": "Co2CrS4", "space_group": "Imma", "property": "infrared spectrum", "method": {"name": "r²SCAN, from the harmonic vibrations at Γ and the Born charges, with those charges from Berry phases, and with the electronic permittivity in HSE06", "program": "dft", "known_error": "In our tests of r²SCAN on 200 measured infrared and Raman lines of 41 crystals, half of the frequencies were within 1.6% and nine in ten within 7%, soft ones worst, but no intensity was compared with a measurement; none of those tests was on a magnet."}, "notes": ["In our tests HSE06's electronic permittivity was 5% below the measured one in MnO, and 7 to 25% below PBEsol+U's in four oxides.", "By symmetry, the optical modes are 5Ag + 2B1g + 4B2g + 4B3g, seen in Raman spectra alone; 8B1u + 6B2u + 6B3u, seen in infrared spectra alone; and 4Au, seen in neither.", "Only a few kinds of bond are examined in naming a mode's motion, so it may also stretch others.", "The lines are at their harmonic, transverse frequencies. Stability away from Γ wasn't calculated. Intensities are areas, averaged over directions and for a mole of the formula as it's written. A relative one has the largest as 100, and is null where symmetry forbids the line. Brackets give the direction of the field that is absorbed. Only the main shares of the kinetic energy are given.", "The remaining notes are on the crystal's structure and ground state.", "r²SCAN's large moments can open a gap in a chalcogenide or pnictide of Fe, Co or Ni that is really a metal, as FeSe is, though a real gap may also be over twice as wide.", "r²SCAN can choose the wrong magnetic order, or give one to a crystal that really has none."], "caution": "Some of these results are doubtful; see the notes after them.", "structure": {"cell": {"a": 6.831, "b": 6.86, "c": 9.707}, "sites": [["Co", "4a", 0, 0, 0], ["Co", "4e", 0, 0.25, 0.6251], ["Cr", "4c", 0.25, 0.25, 0.25], ["S", "8h", 0, 0.0123, 0.2355], ["S", "8i", 0.2231, 0.25, 1.0045]], "relaxed_in": "r²SCAN", "starting_structure": "a calculated one from the Alexandria database"}, "values": {"infrared_active_lines": 20, "strongest_line_cm-1": 383, "its_intensity_km_per_mol": 322, "total_intensity_km_per_mol": 1391, "highest_polar_longitudinal_frequency_cm-1": 405, "lines": [{"frequency_cm-1": 130, "symmetry": "B2u (∥ b)", "relative_intensity": 12, "raman_active": false, "kinetic_energy": "Co 65%, S 35%"}, {"frequency_cm-1": 138, "symmetry": "B3u (∥ a)", "relative_intensity": 0, "raman_active": false, "kinetic_energy": "Co 36%, Cr 35%, S 29%"}, {"frequency_cm-1": 147, "symmetry": "B3u (∥ a)", "relative_intensity": 2, "raman_active": false, "kinetic_energy": "Cr 49%, S 38%"}, {"frequency_cm-1": 149, "symmetry": "B2g", "relative_intensity": null, "raman_active": true, "kinetic_energy": "Co 77%, S 23%"}, {"frequency_cm-1": 151, "symmetry": "Ag", "relative_intensity": null, "raman_active": true, "kinetic_energy": "Co 78%, S 22%"}, {"frequency_cm-1": 152, "symmetry": "Au", "relative_intensity": null, "raman_active": false, "kinetic_energy": "S 39%, Cr 38%, Co 24%"}, {"frequency_cm-1": 153, "symmetry": "B3g", "relative_intensity": null, "raman_active": true, "kinetic_energy": "Co 79%, S 21%"}, {"frequency_cm-1": 153, "symmetry": "B1u (∥ c)", "relative_intensity": 4, "raman_active": false, "kinetic_energy": "Co 54%, S 29%, Cr 17%"}, {"frequency_cm-1": 158, "symmetry": "B2u (∥ b)", "relative_intensity": 6, "raman_active": false, "kinetic_energy": "Co 45%, S 37%, Cr 19%"}, {"frequency_cm-1": 221, "symmetry": "Au", "relative_intensity": null, "raman_active": false, "kinetic_energy": "Co 48%, Cr 34%, S 18%"}, {"frequency_cm-1": 221, "symmetry": "B1u (∥ c)", "relative_intensity": 2, "raman_active": false, "kinetic_energy": "Cr 52%, Co 29%, S 19%"}, {"frequency_cm-1": 251, "symmetry": "B3u (∥ a)", "relative_intensity": 10, "raman_active": false, "kinetic_energy": "Co 79%"}, {"frequency_cm-1": 254, "symmetry": "B1g", "relative_intensity": null, "raman_active": true, "kinetic_energy": "S 100%"}, {"frequency_cm-1": 255, "symmetry": "B3g", "relative_intensity": null, "raman_active": true, "kinetic_energy": "S 98%"}, {"frequency_cm-1": 261, "symmetry": "B1u (∥ c)", "relative_intensity": 0, "raman_active": false, "kinetic_energy": "Co 77%", "motion": "stretches Co–S"}, {"frequency_cm-1": 263, "symmetry": "B2g", "relative_intensity": null, "raman_active": true, "kinetic_energy": "S 99%"}, {"frequency_cm-1": 264, "symmetry": "B2u (∥ b)", "relative_intensity": 0, "raman_active": false, "kinetic_energy": "Co 61%, Cr 31%"}, {"frequency_cm-1": 268, "symmetry": "B1g", "relative_intensity": null, "raman_active": true, "kinetic_energy": "S 100%", "motion": "stretches Cr–S"}, {"frequency_cm-1": 273, "symmetry": "Ag", "relative_intensity": null, "raman_active": true, "kinetic_energy": "S 99%"}, {"frequency_cm-1": 289, "symmetry": "B1u (∥ c)", "relative_intensity": 10, "raman_active": false, "kinetic_energy": "Co 49%, Cr 40%"}, {"frequency_cm-1": 308, "symmetry": "Au", "relative_intensity": null, "raman_active": false, "kinetic_energy": "S 72%, Co 27%", "motion": "stretches Co–S"}, {"frequency_cm-1": 315, "symmetry": "B3g", "relative_intensity": null, "raman_active": true, "kinetic_energy": "S 95%", "motion": "stretches Co–S"}, {"frequency_cm-1": 315, "symmetry": "B2u (∥ b)", "relative_intensity": 0, "raman_active": false, "kinetic_energy": "S 60%, Co 29%", "motion": "stretches Co–S"}, {"frequency_cm-1": 318, "symmetry": "Ag", "relative_intensity": null, "raman_active": true, "kinetic_energy": "S 92%"}, {"frequency_cm-1": 319, "symmetry": "B2g", "relative_intensity": null, "raman_active": true, "kinetic_energy": "S 91%"}, {"frequency_cm-1": 322, "symmetry": "B3u (∥ a)", "relative_intensity": 9, "raman_active": false, "kinetic_energy": "S 61%, Cr 31%", "motion": "stretches Cr–S"}, {"frequency_cm-1": 324, "symmetry": "B1u (∥ c)", "relative_intensity": 1, "raman_active": false, "kinetic_energy": "S 81%", "motion": "stretches Co–S"}, {"frequency_cm-1": 337, "symmetry": "B1u (∥ c)", "relative_intensity": 17, "raman_active": false, "kinetic_energy": "S 70%, Co 26%", "motion": "stretches Co–S"}, {"frequency_cm-1": 338, "symmetry": "Au", "relative_intensity": null, "raman_active": false, "kinetic_energy": "S 71%, Cr 28%", "motion": "stretches Cr–S"}, {"frequency_cm-1": 343, "symmetry": "B2u (∥ b)", "relative_intensity": 63, "raman_active": false, "kinetic_energy": "Co 51%, S 47%", "motion": "stretches Co–S"}, {"frequency_cm-1": 344, "symmetry": "B3u (∥ a)", "relative_intensity": 99, "raman_active": false, "kinetic_energy": "S 50%, Cr 42%", "motion": "stretches Cr–S"}, {"frequency_cm-1": 356, "symmetry": "B2g", "relative_intensity": null, "raman_active": true, "kinetic_energy": "S 87%", "motion": "stretches Co–S"}, {"frequency_cm-1": 362, "symmetry": "Ag", "relative_intensity": null, "raman_active": true, "kinetic_energy": "S 90%", "motion": "stretches Co–S"}, {"frequency_cm-1": 367, "symmetry": "B3g", "relative_intensity": null, "raman_active": true, "kinetic_energy": "S 85%", "motion": "stretches Co–S"}, {"frequency_cm-1": 367, "symmetry": "B3u (∥ a)", "relative_intensity": 13, "raman_active": false, "kinetic_energy": "S 72%, Co 17%", "motion": "stretches Co–S"}, {"frequency_cm-1": 371, "symmetry": "B1u (∥ c)", "relative_intensity": 83, "raman_active": false, "kinetic_energy": "S 64%, Cr 25%", "motion": "stretches Cr–S"}, {"frequency_cm-1": 383, "symmetry": "B2u (∥ b)", "relative_intensity": 100, "raman_active": false, "kinetic_energy": "S 69%, Cr 21%", "motion": "stretches Co–S and Cr–S"}, {"frequency_cm-1": 390, "symmetry": "Ag", "relative_intensity": null, "raman_active": true, "kinetic_energy": "S 97%", "motion": "stretches Co–S"}, {"frequency_cm-1": 395, "symmetry": "B1u (∥ c)", "relative_intensity": 1, "raman_active": false, "kinetic_energy": "S 72%, Cr 22%", "motion": "stretches Cr–S and Co–S"}]}, "ground_state": {"method": "r²SCAN", "program": "dft", "energy_above_hull_meV_per_atom": 35, "magnetic_order": "antiferromagnetic"}, "notes_on_the_results": {"notes": ["The second strongest line, at 344 cm⁻¹, is 99% as strong as the strongest, so a small error could make them change places.", "The Born charges, as means over directions and each element's atoms, are 1.38 for Co, 2.72 for Cr and −1.37 for S. A line's dipole needn't follow from the mean Born charges, since their principal values run from 0.17 to 2.27 for Co, from 1.83 to 3.58 for Cr and from −1.85 to −1.00 for S."]}, "run_times": {"this_property": ["r²SCAN finite-difference Γ-point phonons with their ground state (28 atoms, 96 k-points, spin-polarised): 54 min on 16 vCPUs (Intel Xeon).", "r²SCAN single point with Berry-phase polarisation, 16 runs (28 atoms, 144 k-points, spin-polarised): 54 s to 4.5 min each on 16 vCPUs, summing to 44 min.", "HSE06 single point (28 atoms, 24 k-points, spin-polarised): 2.5 min on 16 vCPUs (Intel Xeon).", "HSE06 DFPT permittivity and Born charges with their ground state (28 atoms, 24 k-points, further k-points of its own for the field's response, spin-polarised): 42 min on 32 vCPUs (Intel Xeon).", "Together these used 49 vCPU-hours."]}}